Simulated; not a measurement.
{"material": "amorphous Al₀.₉Sr₀.₁O₁.₄₅ on GaN", "family": "amorphous insulators on GaN and silicon carbide", "design": {"channel": "GaN", "host": "Al", "guest": "Sr", "share": 0.1, "nitrogen": 0}, "what": "one periodic stack of amorphous Al₀.₉Sr₀.₁O₁.₄₅ and GaN(0001), with two interfaces", "formula": "Al46Ga120Sr5H18N120O83", "method": "Quenched from the melt with the learned potential PET-MAD, and partly relaxed in r²SCAN with the channel's inner planes held. The barriers use this stack's line-up, HSE06 edges for the channel, and dielectric-dependent PBE0 edges for the vibrating glass. The channel is two mirrored halves, whose backs are capped with hydrogen and face each other across a gap.", "check_against_measurements": {"summary": "Barriers for holes were compared with 18 photoemission values from three groups, mostly of simple oxides on GaN. A change of insulator within one group's values was 0.63 eV off, against 1.03 eV for predicting no change, but among the metal oxides alone it was hardly better than predicting no change. Barriers for electrons failed the same check (1.6 eV off, no better than no change), and oxynitrides, the interface's own dipole and the other properties are unchecked.", "properties": {"barrier for holes": {"bar": "missed, with an error in a change of 0.63 eV, where 0.5 was allowed and predicting no change gives 1.03", "least_change_taken_as_resolved": "0.65 eV"}}, "failed": {"barrier for electrons": "an error in a change of 1.63 eV, against a bar of 0.50 and 1.60 for predicting no change"}}, "known_limit": "Against 12 measured cases on GaN and SiC, ten of this method's conduction edges were within about 0.8 eV, as often high as low. MgO's was about 3 eV too low, and that of an oxide of Al and Ti 1.5 eV too high. So a change in the barrier for electrons between insulators was no better than predicting none.", "caveats": ["By our own rule, a cell is partly crystallised if its cations' strongest Bragg peak is over half a perfect crystal's. Glassy ones have 0.15 to 0.4 of it, and some lie between.", "The hybrid's gaps of these glasses can miss those of real films by about 2 eV either way. Silica's is 9.9 eV against a measured 8.9 (Afanas'ev and Stesmans, 2000), and MgO's barriers on GaN are 2.3 eV for holes and 0.1 for electrons, against a measured 1.2 and 2.8 (Supardan and colleagues, 2019)."], "against_photoemission": "This very pair wasn't compared. In the check's Al₂O₃ on GaN, the insulator's conduction edge over the channel's valence edge is 0.13 eV above the median of 3 series of measurements (whose values span 0.8 eV), and the barrier for holes is within 0.1 eV of the median of 2 series of measurements (whose values span 0.8 eV). This design may miss by another amount.", "quench_ps": 13.8, "partly_crystallised": false, "strongest_bragg_peak_of_the_cations": 0.247, "barriers_ev": {"electrons": 1.865, "holes": 2.139}, "r2scan_gap_at_one_k_point_ev": 2.358, "largest_force_left_ev_angstrom": 0.064, "structure_from_learned_potential": {"lattice_angstrom": [[9.567, 5.524, 0.0], [-9.567, 5.524, 0.0], [0.0, 0.0, 45.737]], "sites_fractional": [["Ga", 0.9935, 0.4975, 0.6114], ["Ga", 0.1625, 0.8344, 0.6132], ["Ga", 0.9978, 0.9954, 0.6146], ["Ga", 0.1637, 0.3332, 0.6124], ["Ga", 0.3291, 0.6625, 0.6086], ["Ga", 0.3274, 0.1659, 0.6143], ["Ga", 0.496, 0.4995, 0.6126], ["Ga", 0.6633, 0.8322, 0.612], ["Ga", 0.4937, 0.9957, 0.6122], ["Ga", 0.6644, 0.332, 0.6137], ["Ga", 0.8284, 0.6599, 0.6132], ["Ga", 0.8261, 0.1635, 0.6192], ["N", 0.1618, 0.6669, 0.5988], ["N", 0.3301, 0.0025, 0.5993], ["N", 0.1621, 0.165, 0.5996], ["N", 0.3297, 0.4958, 0.5971], ["N", 0.4968, 0.8312, 0.5976], ["N", 0.4955, 0.3311, 0.6005], ["N", 0.6632, 0.6648, 0.5993], ["N", 0.8324, 0.0022, 0.6016], ["N", 0.6645, 0.1629, 0.6007], ["N", 0.8285, 0.4954, 0.5978], ["N", 0.9949, 0.8287, 0.599], ["N", 0.9918, 0.3264, 0.6009], ["Ga", 0.1654, 0.6672, 0.5562], ["Ga", 0.333, 0.0007, 0.5567], ["Ga", 0.1662, 0.1661, 0.557], ["Ga", 0.3331, 0.4989, 0.5554], ["Ga", 0.5003, 0.8336, 0.5557], ["Ga", 0.4994, 0.3327, 0.5572], ["Ga", 0.6666, 0.6664, 0.5567], ["Ga", 0.834, 0.0017, 0.5579], ["Ga", 0.6677, 0.1664, 0.5576], ["Ga", 0.8325, 0.4996, 0.5561], ["Ga", 0.9992, 0.8327, 0.5568], ["Ga", 0.998, 0.3311, 0.5574], ["N", 0.0, 0.5, 0.5427], ["N", 0.1667, 0.8333, 0.5427], ["N", 0.0, 0.0, 0.5427], ["N", 0.1667, 0.3333, 0.5427], ["N", 0.3333, 0.6667, 0.5427], ["N", 0.3333, 0.1667, 0.5427], ["N", 0.5, 0.5, 0.5427], ["N", 0.6667, 0.8333, 0.5427], ["N", 0.5, 0.0, 0.5427], ["N", 0.6667, 0.3333, 0.5427], ["N", 0.8333, 0.6667, 0.5427], ["N", 0.8333, 0.1667, 0.5427], ["Ga", 0.0, 0.5, 0.4999], ["Ga", 0.1667, 0.8333, 0.4999], ["Ga", 0.0, 0.0, 0.4999], ["Ga", 0.1667, 0.3333, 0.4999], ["Ga", 0.3333, 0.6667, 0.4999], ["Ga", 0.3333, 0.1667, 0.4999], ["Ga", 0.5, 0.5, 0.4999], ["Ga", 0.6667, 0.8333, 0.4999], ["Ga", 0.5, 0.0, 0.4999], ["Ga", 0.6667, 0.3333, 0.4999], ["Ga", 0.8333, 0.6667, 0.4999], ["Ga", 0.8333, 0.1667, 0.4999], ["N", 0.1667, 0.6667, 0.4859], ["N", 0.3333, 1.0, 0.4859], ["N", 0.1667, 0.1667, 0.4859], ["N", 0.3333, 0.5, 0.4859], ["N", 0.5, 0.8333, 0.4859], ["N", 0.5, 0.3333, 0.4859], ["N", 0.6667, 0.6667, 0.4859], ["N", 0.8333, 1.0, 0.4859], ["N", 0.6667, 0.1667, 0.4859], ["N", 0.8333, 0.5, 0.4859], ["N", 0.0, 0.8333, 0.4859], ["N", 1.0, 0.3333, 0.4859], ["Ga", 0.1667, 0.6667, 0.4431], ["Ga", 0.3333, 1.0, 0.4431], ["Ga", 0.1667, 0.1667, 0.4431], ["Ga", 0.3333, 0.5, 0.4431], ["Ga", 0.5, 0.8333, 0.4431], ["Ga", 0.5, 0.3333, 0.4431], ["Ga", 0.6667, 0.6667, 0.4431], ["Ga", 0.8333, 1.0, 0.4431], ["Ga", 0.6667, 0.1667, 0.4431], ["Ga", 0.8333, 0.5, 0.4431], ["Ga", 0.0, 0.8333, 0.4431], ["Ga", 1.0, 0.3333, 0.4431], ["N", 0.0, 0.5, 0.4291], ["N", 0.1667, 0.8333, 0.4291], ["N", 0.0, 0.0, 0.4291], ["N", 0.1667, 0.3333, 0.4291], ["N", 0.3333, 0.6667, 0.4291], ["N", 0.3333, 0.1667, 0.4291], ["N", 0.5, 0.5, 0.4291], ["N", 0.6667, 0.8333, 0.4291], ["N", 0.5, 0.0, 0.4291], ["N", 0.6667, 0.3333, 0.4291], ["N", 0.8333, 0.6667, 0.4291], ["N", 0.8333, 0.1667, 0.4291], ["Ga", 0.0, 0.5, 0.3863], ["Ga", 0.1667, 0.8333, 0.3863], ["Ga", 0.0, 0.0, 0.3863], ["Ga", 0.1667, 0.3333, 0.3863], ["Ga", 0.3333, 0.6667, 0.3863], ["Ga", 0.3333, 0.1667, 0.3863], ["Ga", 0.5, 0.5, 0.3863], ["Ga", 0.6667, 0.8333, 0.3863], ["Ga", 0.5, 0.0, 0.3863], ["Ga", 0.6667, 0.3333, 0.3863], ["Ga", 0.8333, 0.6667, 0.3863], ["Ga", 0.8333, 0.1667, 0.3863], ["N", 0.1667, 0.6667, 0.3723], ["N", 0.3333, 1.0, 0.3723], ["N", 0.1667, 0.1667, 0.3723], ["N", 0.3333, 0.5, 0.3723], ["N", 0.5, 0.8333, 0.3723], ["N", 0.5, 0.3333, 0.3723], ["N", 0.6667, 0.6667, 0.3723], ["N", 0.8333, 1.0, 0.3723], ["N", 0.6667, 0.1667, 0.3723], ["N", 0.8333, 0.5, 0.3723], ["N", 0.0, 0.8333, 0.3723], ["N", 1.0, 0.3333, 0.3723], ["H", 0.3333, 1.0, 0.35], ["H", 0.1667, 0.1667, 0.35], ["H", 0.3333, 0.5, 0.35], ["H", 0.5, 0.8333, 0.35], ["H", 0.6667, 0.6667, 0.35], ["H", 0.6667, 0.1667, 0.35], ["H", 0.8333, 0.5, 0.35], ["H", 0.0, 0.8333, 0.35], ["H", 1.0, 0.3333, 0.35], ["Ga", 0.0102, 0.5113, 0.9988], ["Ga", 0.1829, 0.8405, 0.9983], ["Ga", 0.0055, 0.0012, 0.0067], ["Ga", 0.1753, 0.3467, 0.9985], ["Ga", 0.3427, 0.6721, 0.0001], ["Ga", 0.338, 0.1701, 0.0019], ["Ga", 0.5059, 0.4975, 0.0022], ["Ga", 0.6691, 0.8287, 0.0023], ["Ga", 0.5117, 0.0035, 0.9993], ["Ga", 0.6684, 0.3334, 0.999], ["Ga", 0.8408, 0.6685, 0.0014], ["Ga", 0.8484, 0.1742, 0.9957], ["N", 0.178, 0.675, 0.0145], ["N", 0.3455, 0.0065, 0.0142], ["N", 0.1687, 0.1736, 0.0136], ["N", 0.3416, 0.5046, 0.0141], ["N", 0.5066, 0.8354, 0.0152], ["N", 0.5036, 0.3322, 0.016], ["N", 0.6732, 0.6658, 0.0159], ["N", 0.8373, 0.0019, 0.0125], ["N", 0.6804, 0.1705, 0.0125], ["N", 0.838, 0.5002, 0.0133], ["N", 0.0111, 0.8367, 0.014], ["N", 0.0063, 0.3404, 0.0129], ["Ga", 0.1681, 0.6677, 0.0566], ["Ga", 0.3351, 0.0002, 0.0566], ["Ga", 0.1686, 0.1697, 0.0574], ["Ga", 0.3342, 0.5009, 0.0567], ["Ga", 0.4997, 0.8334, 0.0571], ["Ga", 0.5012, 0.3333, 0.0576], ["Ga", 0.6672, 0.6662, 0.0577], ["Ga", 0.8322, 0.0012, 0.0569], ["Ga", 0.6688, 0.1674, 0.0556], ["Ga", 0.8337, 0.4988, 0.0562], ["Ga", 0.0017, 0.832, 0.0574], ["Ga", 0.0002, 0.3343, 0.0557], ["N", 0.0, 0.5, 0.0708], ["N", 0.1667, 0.8333, 0.0708], ["N", 0.0, 0.0, 0.0708], ["N", 0.1667, 0.3333, 0.0708], ["N", 0.3333, 0.6667, 0.0708], ["N", 0.3333, 0.1667, 0.0708], ["N", 0.5, 0.5, 0.0708], ["N", 0.6667, 0.8333, 0.0708], ["N", 0.5, 0.0, 0.0708], ["N", 0.6667, 0.3333, 0.0708], ["N", 0.8333, 0.6667, 0.0708], ["N", 0.8333, 0.1667, 0.0708], ["Ga", 0.0, 0.5, 0.1136], ["Ga", 0.1667, 0.8333, 0.1136], ["Ga", 0.0, 0.0, 0.1136], ["Ga", 0.1667, 0.3333, 0.1136], ["Ga", 0.3333, 0.6667, 0.1136], ["Ga", 0.3333, 0.1667, 0.1136], ["Ga", 0.5, 0.5, 0.1136], ["Ga", 0.6667, 0.8333, 0.1136], ["Ga", 0.5, 0.0, 0.1136], ["Ga", 0.6667, 0.3333, 0.1136], ["Ga", 0.8333, 0.6667, 0.1136], ["Ga", 0.8333, 0.1667, 0.1136], ["N", 0.1667, 0.6667, 0.1276], ["N", 0.3333, 1.0, 0.1276], ["N", 0.1667, 0.1667, 0.1276], ["N", 0.3333, 0.5, 0.1276], ["N", 0.5, 0.8333, 0.1276], ["N", 0.5, 0.3333, 0.1276], ["N", 0.6667, 0.6667, 0.1276], ["N", 0.8333, 1.0, 0.1276], ["N", 0.6667, 0.1667, 0.1276], ["N", 0.8333, 0.5, 0.1276], ["N", 0.0, 0.8333, 0.1276], ["N", 1.0, 0.3333, 0.1276], ["Ga", 0.1667, 0.6667, 0.1704], ["Ga", 0.3333, 1.0, 0.1704], ["Ga", 0.1667, 0.1667, 0.1704], ["Ga", 0.3333, 0.5, 0.1704], ["Ga", 0.5, 0.8333, 0.1704], ["Ga", 0.5, 0.3333, 0.1704], ["Ga", 0.6667, 0.6667, 0.1704], ["Ga", 0.8333, 1.0, 0.1704], ["Ga", 0.6667, 0.1667, 0.1704], ["Ga", 0.8333, 0.5, 0.1704], ["Ga", 0.0, 0.8333, 0.1704], ["Ga", 1.0, 0.3333, 0.1704], ["N", 0.0, 0.5, 0.1843], ["N", 0.1667, 0.8333, 0.1843], ["N", 0.0, 0.0, 0.1843], ["N", 0.1667, 0.3333, 0.1843], ["N", 0.3333, 0.6667, 0.1843], ["N", 0.3333, 0.1667, 0.1843], ["N", 0.5, 0.5, 0.1843], ["N", 0.6667, 0.8333, 0.1843], ["N", 0.5, 0.0, 0.1843], ["N", 0.6667, 0.3333, 0.1843], ["N", 0.8333, 0.6667, 0.1843], ["N", 0.8333, 0.1667, 0.1843], ["Ga", 0.0, 0.5, 0.2271], ["Ga", 0.1667, 0.8333, 0.2271], ["Ga", 0.0, 0.0, 0.2271], ["Ga", 0.1667, 0.3333, 0.2271], ["Ga", 0.3333, 0.6667, 0.2271], ["Ga", 0.3333, 0.1667, 0.2271], ["Ga", 0.5, 0.5, 0.2271], ["Ga", 0.6667, 0.8333, 0.2271], ["Ga", 0.5, 0.0, 0.2271], ["Ga", 0.6667, 0.3333, 0.2271], ["Ga", 0.8333, 0.6667, 0.2271], ["Ga", 0.8333, 0.1667, 0.2271], ["N", 0.1667, 0.6667, 0.2411], ["N", 0.3333, 1.0, 0.2411], ["N", 0.1667, 0.1667, 0.2411], ["N", 0.3333, 0.5, 0.2411], ["N", 0.5, 0.8333, 0.2411], ["N", 0.5, 0.3333, 0.2411], ["N", 0.6667, 0.6667, 0.2411], ["N", 0.8333, 1.0, 0.2411], ["N", 0.6667, 0.1667, 0.2411], ["N", 0.8333, 0.5, 0.2411], ["N", 0.0, 0.8333, 0.2411], ["N", 1.0, 0.3333, 0.2411], ["H", 0.3333, 1.0, 0.2634], ["H", 0.1667, 0.1667, 0.2634], ["H", 0.3333, 0.5, 0.2634], ["H", 0.5, 0.8333, 0.2634], ["H", 0.6667, 0.6667, 0.2634], ["H", 0.6667, 0.1667, 0.2634], ["H", 0.8333, 0.5, 0.2634], ["H", 0.0, 0.8333, 0.2634], ["H", 1.0, 0.3333, 0.2634], ["O", 0.8238, 0.6894, 0.7741], ["O", 0.1822, 0.3953, 0.9593], ["O", 0.7813, 0.2718, 0.835], ["O", 0.3569, 0.6837, 0.9585], ["O", 0.6345, 0.8061, 0.7553], ["O", 0.1955, 0.8672, 0.6533], ["O", 0.5923, 0.4216, 0.8011], ["Al", 0.1669, 0.0026, 0.6722], ["Al", 0.966, 0.6273, 0.8392], ["O", 0.4071, 0.0648, 0.7585], ["Al", 0.615, 0.4855, 0.8919], ["O", 0.2802, 0.9412, 0.8788], ["Al", 0.6685, 0.6436, 0.9501], ["O", 0.327, 0.306, 0.8238], ["O", 0.9397, 0.6585, 0.7001], ["O", 0.6409, 0.8223, 0.6523], ["Al", 0.2627, 0.7812, 0.8769], ["O", 0.9644, 0.7899, 0.8302], ["O", 0.5312, 0.256, 0.852], ["Al", 0.7159, 0.3394, 0.8613], ["Al", 0.4578, 0.6215, 0.8551], ["Al", 0.7657, 0.0248, 0.8091], ["Al", 0.486, 0.6713, 0.6669], ["Al", 0.503, 0.379, 0.8336], ["O", 0.5527, 0.6434, 0.7019], ["Sr", 0.6125, 0.2003, 0.794], ["O", 0.6208, 0.783, 0.862], ["Al", 0.426, 0.9934, 0.7258], ["O", 0.7951, 0.4255, 0.7647], ["O", 0.5819, 0.9531, 0.8189], ["O", 0.8062, 0.3674, 0.6984], ["O", 0.4331, 0.8461, 0.7404], ["O", 0.2715, 0.9, 0.7045], ["O", 0.5674, 0.0985, 0.7017], ["Al", 0.2845, 0.7077, 0.7568], ["Al", 0.8998, 0.9089, 0.843], ["Al", 0.4838, 0.3061, 0.9431], ["Al", 0.9554, 0.2211, 0.7669], ["Al", 0.5003, 0.4701, 0.7143], ["O", 0.7952, 0.139, 0.6627], ["O", 0.5399, 0.9792, 0.9609], ["O", 0.8333, 0.6845, 0.9619], ["Al", 0.1096, 0.7255, 0.7108], ["O", 0.2854, 0.1795, 0.8753], ["O", 0.803, 0.5189, 0.8526], ["Al", 0.2847, 0.9623, 0.7849], ["Al", 0.0834, 0.0539, 0.8891], ["O", 0.5408, 0.5126, 0.8591], ["Al", 0.8854, 0.2621, 0.6953], ["O", 0.6374, 0.7775, 0.9628], ["O", 0.0525, 0.5711, 0.9611], ["O", 0.1897, 0.655, 0.6898], ["O", 0.1822, 0.3619, 0.6528], ["Al", 0.1871, 0.5642, 0.9414], ["Al", 0.9883, 0.7704, 0.7923], ["Al", 0.7653, 0.0031, 0.7398], ["O", 0.3077, 0.045, 0.8176], ["O", 0.0044, 0.6205, 0.8004], ["O", 0.4312, 0.1381, 0.9197], ["O", 0.0663, 0.0581, 0.848], ["Al", 0.1387, 0.5023, 0.8814], ["O", 0.3226, 0.1853, 0.9621], ["O", 0.1233, 0.2244, 0.7524], ["O", 0.3122, 0.3866, 0.7072], ["Al", 0.9176, 0.236, 0.8403], ["O", 0.5214, 0.345, 0.6966], ["Al", 0.4293, 0.1093, 0.8806], ["O", 0.4794, 0.9642, 0.6517], ["O", 0.6864, 0.6517, 0.911], ["O", 0.31, 0.5003, 0.8783], ["Al", 0.081, 0.0427, 0.7437], ["O", 0.9944, 0.4921, 0.6521], ["Al", 0.8617, 0.518, 0.6722], ["O", 0.5324, 0.4832, 0.9625], ["O", 0.8826, 0.175, 0.7278], ["Al", 0.6238, 0.2726, 0.6878], ["Al", 0.7749, 0.8157, 0.773], ["Al", 0.3194, 0.8188, 0.6716], ["O", 0.8937, 0.1816, 0.9555], ["O", 0.752, 0.0826, 0.7728], ["O", 0.6269, 0.3028, 0.9604], ["O", 0.8902, 0.8994, 0.8832], ["O", 0.4598, 0.7998, 0.6886], ["O", 0.8066, 0.8869, 0.8083], ["Al", 0.6962, 0.505, 0.7708], ["Al", 0.2954, 0.3364, 0.8915], ["O", 0.0615, 0.425, 0.9157], ["Al", 0.6037, 0.9482, 0.8604], ["O", 0.4621, 0.5016, 0.6531], ["O", 0.6935, 0.9303, 0.7064], ["O", 0.4015, 0.7909, 0.856], ["O", 0.2322, 0.6721, 0.9077], ["Al", 0.2414, 0.1353, 0.8368], ["O", 0.2979, 0.1742, 0.6565], ["O", 0.9475, 0.1847, 0.8054], ["O", 0.1205, 0.2201, 0.907], ["O", 0.1116, 0.9758, 0.9193], ["O", 0.6903, 0.3787, 0.8983], ["O", 0.1087, 0.0097, 0.7082], ["O", 0.2082, 0.8809, 0.9595], ["O", 0.8164, 0.6293, 0.652], ["O", 0.8021, 0.0478, 0.8496], ["Al", 0.4207, 0.7931, 0.8169], ["O", 0.8975, 0.9551, 0.7502], ["O", 0.6193, 0.8812, 0.9124], ["O", 0.0431, 0.4034, 0.7623], ["O", 0.1043, 0.6403, 0.8613], ["O", 0.5654, 0.4992, 0.7491], ["O", 0.1111, 0.6702, 0.7476], ["O", 0.0137, 0.9749, 0.6536], ["Al", 0.0482, 0.2806, 0.9349], ["Sr", 0.0099, 0.7211, 0.9269], ["Al", 0.321, 0.3399, 0.6696], ["Al", 0.6219, 0.9759, 0.6749], ["Al", 0.1734, 0.3946, 0.7299], ["Al", 0.7138, 0.8124, 0.895], ["O", 0.1115, 0.9241, 0.7721], ["O", 0.3031, 0.5646, 0.746], ["Al", 0.1491, 0.5035, 0.6687], ["Al", 0.9763, 0.5158, 0.7676], ["O", 0.5776, 0.0767, 0.8776], ["Sr", 0.6807, 0.1661, 0.9267], ["Sr", 0.836, 0.8081, 0.6864], ["O", 0.6882, 0.344, 0.6527], ["O", 0.3046, 0.8031, 0.7911], ["O", 0.0505, 0.3645, 0.858], ["O", 0.3198, 0.6462, 0.6491], ["Al", 0.2669, 0.0332, 0.9385], ["Al", 0.533, 0.7757, 0.7223], ["O", 0.4519, 0.3884, 0.9115], ["Al", 0.5229, 0.8277, 0.9455], ["O", 0.4234, 0.6351, 0.817], ["O", 0.0684, 0.3849, 0.6993], ["Sr", 0.3711, 0.4481, 0.7827]]}, "structure_after_r2scan": {"lattice_angstrom": [[9.567, 5.524, 0.0], [-9.567, 5.524, 0.0], [0.0, 0.0, 45.737]], "sites_fractional": [["Ga", 0.9905, 0.4964, 0.6114], ["Ga", 0.1599, 0.8336, 0.6133], ["Ga", 0.995, 0.9944, 0.6146], ["Ga", 0.1605, 0.3321, 0.6123], ["Ga", 0.3264, 0.6612, 0.6089], ["Ga", 0.3246, 0.1649, 0.6145], ["Ga", 0.4931, 0.4983, 0.6129], ["Ga", 0.6601, 0.8306, 0.6122], ["Ga", 0.4907, 0.9944, 0.6124], ["Ga", 0.662, 0.3314, 0.614], ["Ga", 0.8262, 0.6595, 0.6132], ["Ga", 0.823, 0.1619, 0.619], ["N", 0.1593, 0.6659, 0.5989], ["N", 0.3276, 0.0018, 0.5993], ["N", 0.1597, 0.1642, 0.5997], ["N", 0.3272, 0.4949, 0.5971], ["N", 0.494, 0.83, 0.5976], ["N", 0.4931, 0.3303, 0.6007], ["N", 0.6605, 0.6636, 0.5993], ["N", 0.8293, 0.0007, 0.6016], ["N", 0.6617, 0.1621, 0.6009], ["N", 0.8258, 0.4945, 0.5979], ["N", 0.9928, 0.8282, 0.599], ["N", 0.989, 0.3255, 0.6007], ["Ga", 0.1652, 0.6672, 0.5563], ["Ga", 0.3328, 0.0008, 0.5568], ["Ga", 0.1659, 0.1661, 0.557], ["Ga", 0.333, 0.4989, 0.5556], ["Ga", 0.5, 0.8335, 0.5558], ["Ga", 0.4991, 0.3327, 0.5573], ["Ga", 0.6662, 0.6662, 0.5568], ["Ga", 0.8337, 0.0015, 0.5579], ["Ga", 0.6673, 0.1664, 0.5577], ["Ga", 0.8322, 0.4996, 0.5562], ["Ga", 0.999, 0.8326, 0.5568], ["Ga", 0.9977, 0.3311, 0.5574], ["N", 0.0, 0.5, 0.5427], ["N", 0.1667, 0.8333, 0.5427], ["N", 0.0, 0.0, 0.5427], ["N", 0.1667, 0.3333, 0.5427], ["N", 0.3333, 0.6667, 0.5427], ["N", 0.3333, 0.1667, 0.5427], ["N", 0.5, 0.5, 0.5427], ["N", 0.6667, 0.8333, 0.5427], ["N", 0.5, 0.0, 0.5427], ["N", 0.6667, 0.3333, 0.5427], ["N", 0.8333, 0.6667, 0.5427], ["N", 0.8333, 0.1667, 0.5427], ["Ga", 0.0, 0.5, 0.4999], ["Ga", 0.1667, 0.8333, 0.4999], ["Ga", 0.0, 0.0, 0.4999], ["Ga", 0.1667, 0.3333, 0.4999], ["Ga", 0.3333, 0.6667, 0.4999], ["Ga", 0.3333, 0.1667, 0.4999], ["Ga", 0.5, 0.5, 0.4999], ["Ga", 0.6667, 0.8333, 0.4999], ["Ga", 0.5, 0.0, 0.4999], ["Ga", 0.6667, 0.3333, 0.4999], ["Ga", 0.8333, 0.6667, 0.4999], ["Ga", 0.8333, 0.1667, 0.4999], ["N", 0.1667, 0.6667, 0.4859], ["N", 0.3333, 1.0, 0.4859], ["N", 0.1667, 0.1667, 0.4859], ["N", 0.3333, 0.5, 0.4859], ["N", 0.5, 0.8333, 0.4859], ["N", 0.5, 0.3333, 0.4859], ["N", 0.6667, 0.6667, 0.4859], ["N", 0.8333, 1.0, 0.4859], ["N", 0.6667, 0.1667, 0.4859], ["N", 0.8333, 0.5, 0.4859], ["N", 0.0, 0.8333, 0.4859], ["N", 1.0, 0.3333, 0.4859], ["Ga", 0.1667, 0.6667, 0.4431], ["Ga", 0.3333, 1.0, 0.4431], ["Ga", 0.1667, 0.1667, 0.4431], ["Ga", 0.3333, 0.5, 0.4431], ["Ga", 0.5, 0.8333, 0.4431], ["Ga", 0.5, 0.3333, 0.4431], ["Ga", 0.6667, 0.6667, 0.4431], ["Ga", 0.8333, 1.0, 0.4431], ["Ga", 0.6667, 0.1667, 0.4431], ["Ga", 0.8333, 0.5, 0.4431], ["Ga", 0.0, 0.8333, 0.4431], ["Ga", 1.0, 0.3333, 0.4431], ["N", 0.0, 0.5, 0.4291], ["N", 0.1667, 0.8333, 0.4291], ["N", 0.0, 0.0, 0.4291], ["N", 0.1667, 0.3333, 0.4291], ["N", 0.3333, 0.6667, 0.4291], ["N", 0.3333, 0.1667, 0.4291], ["N", 0.5, 0.5, 0.4291], ["N", 0.6667, 0.8333, 0.4291], ["N", 0.5, 0.0, 0.4291], ["N", 0.6667, 0.3333, 0.4291], ["N", 0.8333, 0.6667, 0.4291], ["N", 0.8333, 0.1667, 0.4291], ["Ga", 0.0, 0.5, 0.3863], ["Ga", 0.1667, 0.8333, 0.3863], ["Ga", 0.0, 0.0, 0.3863], ["Ga", 0.1667, 0.3333, 0.3863], ["Ga", 0.3333, 0.6667, 0.3863], ["Ga", 0.3333, 0.1667, 0.3863], ["Ga", 0.5, 0.5, 0.3863], ["Ga", 0.6667, 0.8333, 0.3863], ["Ga", 0.5, 0.0, 0.3863], ["Ga", 0.6667, 0.3333, 0.3863], ["Ga", 0.8333, 0.6667, 0.3863], ["Ga", 0.8333, 0.1667, 0.3863], ["N", 0.1667, 0.6667, 0.3723], ["N", 0.3333, 1.0, 0.3723], ["N", 0.1667, 0.1667, 0.3723], ["N", 0.3333, 0.5, 0.3723], ["N", 0.5, 0.8333, 0.3723], ["N", 0.5, 0.3333, 0.3723], ["N", 0.6667, 0.6667, 0.3723], ["N", 0.8333, 1.0, 0.3723], ["N", 0.6667, 0.1667, 0.3723], ["N", 0.8333, 0.5, 0.3723], ["N", 0.0, 0.8333, 0.3723], ["N", 1.0, 0.3333, 0.3723], ["H", 0.3333, 1.0, 0.35], ["H", 0.1667, 0.1667, 0.35], ["H", 0.3333, 0.5, 0.35], ["H", 0.5, 0.8333, 0.35], ["H", 0.6667, 0.6667, 0.35], ["H", 0.6667, 0.1667, 0.35], ["H", 0.8333, 0.5, 0.35], ["H", 0.0, 0.8333, 0.35], ["H", 1.0, 0.3333, 0.35], ["Ga", 0.0095, 0.5116, 0.9988], ["Ga", 0.1819, 0.8406, 0.9982], ["Ga", 0.005, 0.0014, 0.0065], ["Ga", 0.1744, 0.3468, 0.9985], ["Ga", 0.342, 0.6722, 1.0], ["Ga", 0.3373, 0.1702, 0.0017], ["Ga", 0.5055, 0.4976, 0.002], ["Ga", 0.6684, 0.829, 0.0025], ["Ga", 0.511, 0.0037, 0.9994], ["Ga", 0.6671, 0.3328, 0.9988], ["Ga", 0.8402, 0.6686, 0.0011], ["Ga", 0.8475, 0.1744, 0.996], ["N", 0.1778, 0.6754, 0.0145], ["N", 0.3448, 0.0068, 0.0141], ["N", 0.1684, 0.1739, 0.0136], ["N", 0.3415, 0.5051, 0.014], ["N", 0.5058, 0.8354, 0.0152], ["N", 0.5029, 0.3324, 0.0159], ["N", 0.6728, 0.666, 0.0158], ["N", 0.8368, 0.0021, 0.0127], ["N", 0.6796, 0.1707, 0.0126], ["N", 0.8371, 0.5001, 0.0132], ["N", 0.0104, 0.8367, 0.014], ["N", 0.0061, 0.3409, 0.0131], ["Ga", 0.1682, 0.6678, 0.0565], ["Ga", 0.3352, 0.0003, 0.0564], ["Ga", 0.1685, 0.1699, 0.0572], ["Ga", 0.3343, 0.5011, 0.0566], ["Ga", 0.4994, 0.8334, 0.0571], ["Ga", 0.5011, 0.3334, 0.0574], ["Ga", 0.6671, 0.666, 0.0576], ["Ga", 0.8321, 0.0012, 0.0569], ["Ga", 0.6687, 0.1674, 0.0555], ["Ga", 0.8336, 0.4989, 0.0561], ["Ga", 0.0016, 0.8319, 0.0572], ["Ga", 0.0002, 0.3344, 0.0557], ["N", 0.0, 0.5, 0.0708], ["N", 0.1667, 0.8333, 0.0708], ["N", 0.0, 0.0, 0.0708], ["N", 0.1667, 0.3333, 0.0708], ["N", 0.3333, 0.6667, 0.0708], ["N", 0.3333, 0.1667, 0.0708], ["N", 0.5, 0.5, 0.0708], ["N", 0.6667, 0.8333, 0.0708], ["N", 0.5, 0.0, 0.0708], ["N", 0.6667, 0.3333, 0.0708], ["N", 0.8333, 0.6667, 0.0708], ["N", 0.8333, 0.1667, 0.0708], ["Ga", 0.0, 0.5, 0.1136], ["Ga", 0.1667, 0.8333, 0.1136], ["Ga", 0.0, 0.0, 0.1136], ["Ga", 0.1667, 0.3333, 0.1136], ["Ga", 0.3333, 0.6667, 0.1136], ["Ga", 0.3333, 0.1667, 0.1136], ["Ga", 0.5, 0.5, 0.1136], ["Ga", 0.6667, 0.8333, 0.1136], ["Ga", 0.5, 0.0, 0.1136], ["Ga", 0.6667, 0.3333, 0.1136], ["Ga", 0.8333, 0.6667, 0.1136], ["Ga", 0.8333, 0.1667, 0.1136], ["N", 0.1667, 0.6667, 0.1276], ["N", 0.3333, 1.0, 0.1276], ["N", 0.1667, 0.1667, 0.1276], ["N", 0.3333, 0.5, 0.1276], ["N", 0.5, 0.8333, 0.1276], ["N", 0.5, 0.3333, 0.1276], ["N", 0.6667, 0.6667, 0.1276], ["N", 0.8333, 1.0, 0.1276], ["N", 0.6667, 0.1667, 0.1276], ["N", 0.8333, 0.5, 0.1276], ["N", 0.0, 0.8333, 0.1276], ["N", 1.0, 0.3333, 0.1276], ["Ga", 0.1667, 0.6667, 0.1704], ["Ga", 0.3333, 1.0, 0.1704], ["Ga", 0.1667, 0.1667, 0.1704], ["Ga", 0.3333, 0.5, 0.1704], ["Ga", 0.5, 0.8333, 0.1704], ["Ga", 0.5, 0.3333, 0.1704], ["Ga", 0.6667, 0.6667, 0.1704], ["Ga", 0.8333, 1.0, 0.1704], ["Ga", 0.6667, 0.1667, 0.1704], ["Ga", 0.8333, 0.5, 0.1704], ["Ga", 0.0, 0.8333, 0.1704], ["Ga", 1.0, 0.3333, 0.1704], ["N", 0.0, 0.5, 0.1843], ["N", 0.1667, 0.8333, 0.1843], ["N", 0.0, 0.0, 0.1843], ["N", 0.1667, 0.3333, 0.1843], ["N", 0.3333, 0.6667, 0.1843], ["N", 0.3333, 0.1667, 0.1843], ["N", 0.5, 0.5, 0.1843], ["N", 0.6667, 0.8333, 0.1843], ["N", 0.5, 0.0, 0.1843], ["N", 0.6667, 0.3333, 0.1843], ["N", 0.8333, 0.6667, 0.1843], ["N", 0.8333, 0.1667, 0.1843], ["Ga", 0.0, 0.5, 0.2271], ["Ga", 0.1667, 0.8333, 0.2271], ["Ga", 0.0, 0.0, 0.2271], ["Ga", 0.1667, 0.3333, 0.2271], ["Ga", 0.3333, 0.6667, 0.2271], ["Ga", 0.3333, 0.1667, 0.2271], ["Ga", 0.5, 0.5, 0.2271], ["Ga", 0.6667, 0.8333, 0.2271], ["Ga", 0.5, 0.0, 0.2271], ["Ga", 0.6667, 0.3333, 0.2271], ["Ga", 0.8333, 0.6667, 0.2271], ["Ga", 0.8333, 0.1667, 0.2271], ["N", 0.1667, 0.6667, 0.2411], ["N", 0.3333, 1.0, 0.2411], ["N", 0.1667, 0.1667, 0.2411], ["N", 0.3333, 0.5, 0.2411], ["N", 0.5, 0.8333, 0.2411], ["N", 0.5, 0.3333, 0.2411], ["N", 0.6667, 0.6667, 0.2411], ["N", 0.8333, 1.0, 0.2411], ["N", 0.6667, 0.1667, 0.2411], ["N", 0.8333, 0.5, 0.2411], ["N", 0.0, 0.8333, 0.2411], ["N", 1.0, 0.3333, 0.2411], ["H", 0.3333, 1.0, 0.2634], ["H", 0.1667, 0.1667, 0.2634], ["H", 0.3333, 0.5, 0.2634], ["H", 0.5, 0.8333, 0.2634], ["H", 0.6667, 0.6667, 0.2634], ["H", 0.6667, 0.1667, 0.2634], ["H", 0.8333, 0.5, 0.2634], ["H", 0.0, 0.8333, 0.2634], ["H", 1.0, 0.3333, 0.2634], ["O", 0.8172, 0.6866, 0.7744], ["O", 0.1792, 0.3957, 0.9594], ["O", 0.7769, 0.2764, 0.8354], ["O", 0.3548, 0.684, 0.9585], ["O", 0.6292, 0.8041, 0.7554], ["O", 0.1911, 0.8664, 0.6534], ["O", 0.5863, 0.4202, 0.8015], ["Al", 0.1613, 0.0011, 0.6724], ["Al", 0.9627, 0.6253, 0.8389], ["O", 0.4019, 0.0637, 0.7583], ["Al", 0.6097, 0.4873, 0.8921], ["O", 0.2746, 0.9399, 0.8781], ["Al", 0.6675, 0.6454, 0.95], ["O", 0.3216, 0.3074, 0.8248], ["O", 0.9323, 0.6544, 0.7002], ["O", 0.6348, 0.8189, 0.6523], ["Al", 0.2585, 0.7803, 0.8768], ["O", 0.9645, 0.7888, 0.8295], ["O", 0.527, 0.2582, 0.8528], ["Al", 0.7127, 0.3453, 0.8614], ["Al", 0.4521, 0.6225, 0.855], ["Al", 0.7603, 0.0232, 0.8096], ["Al", 0.4803, 0.669, 0.6672], ["Al", 0.4978, 0.3799, 0.834], ["O", 0.5438, 0.6391, 0.7023], ["Sr", 0.6068, 0.1992, 0.7943], ["O", 0.6149, 0.7833, 0.8622], ["Al", 0.4198, 0.9907, 0.7259], ["O", 0.7864, 0.4223, 0.7647], ["O", 0.5754, 0.9513, 0.8188], ["O", 0.8007, 0.3637, 0.6986], ["O", 0.4255, 0.8425, 0.7406], ["O", 0.265, 0.8964, 0.7047], ["O", 0.5609, 0.0946, 0.7016], ["Al", 0.2769, 0.7047, 0.757], ["Al", 0.8997, 0.9038, 0.8426], ["Al", 0.4811, 0.3056, 0.9428], ["Al", 0.9476, 0.2172, 0.767], ["Al", 0.4925, 0.4658, 0.7147], ["O", 0.7888, 0.1363, 0.6628], ["O", 0.5378, 0.9793, 0.9611], ["O", 0.832, 0.685, 0.9617], ["Al", 0.1025, 0.7226, 0.7109], ["O", 0.2794, 0.178, 0.8756], ["O", 0.7997, 0.5242, 0.853], ["Al", 0.2799, 0.9625, 0.7848], ["Al", 0.0797, 0.0537, 0.8889], ["O", 0.5359, 0.514, 0.8593], ["Al", 0.879, 0.2579, 0.6955], ["O", 0.6353, 0.7777, 0.9631], ["O", 0.0503, 0.5715, 0.9612], ["O", 0.1824, 0.6519, 0.69], ["O", 0.1757, 0.3605, 0.6527], ["Al", 0.1848, 0.565, 0.9413], ["Al", 0.984, 0.7654, 0.7915], ["Al", 0.758, 0.9989, 0.74], ["O", 0.305, 0.0496, 0.8169], ["O", 0.9977, 0.6144, 0.8003], ["O", 0.4267, 0.1375, 0.9196], ["O", 0.0618, 0.0564, 0.8478], ["Al", 0.1338, 0.5011, 0.8814], ["O", 0.3203, 0.1855, 0.962], ["O", 0.1165, 0.2211, 0.7526], ["O", 0.3048, 0.3839, 0.7072], ["Al", 0.9098, 0.2359, 0.8405], ["O", 0.5172, 0.3423, 0.6974], ["Al", 0.4242, 0.1077, 0.8804], ["O", 0.4737, 0.9604, 0.6517], ["O", 0.6823, 0.6532, 0.911], ["O", 0.3047, 0.4998, 0.8783], ["Al", 0.0746, 0.0404, 0.7438], ["O", 0.9881, 0.4897, 0.652], ["Al", 0.8543, 0.5142, 0.6722], ["O", 0.5327, 0.4838, 0.9623], ["O", 0.8751, 0.1705, 0.7279], ["Al", 0.6189, 0.27, 0.6882], ["Al", 0.7688, 0.8134, 0.7735], ["Al", 0.3131, 0.8154, 0.6718], ["O", 0.8912, 0.1821, 0.9559], ["O", 0.7462, 0.079, 0.773], ["O", 0.6229, 0.3005, 0.9604], ["O", 0.8861, 0.8978, 0.8826], ["O", 0.4537, 0.7975, 0.6888], ["O", 0.8018, 0.8853, 0.8089], ["Al", 0.6883, 0.5026, 0.771], ["Al", 0.2904, 0.3357, 0.8913], ["O", 0.0586, 0.4257, 0.9159], ["Al", 0.5985, 0.9481, 0.86], ["O", 0.4555, 0.499, 0.6532], ["O", 0.6861, 0.9264, 0.7067], ["O", 0.3956, 0.7876, 0.8558], ["O", 0.2284, 0.6728, 0.9078], ["Al", 0.2371, 0.1358, 0.837], ["O", 0.292, 0.173, 0.6565], ["O", 0.9401, 0.1845, 0.8057], ["O", 0.1159, 0.2195, 0.9071], ["O", 0.1076, 0.9753, 0.9191], ["O", 0.6866, 0.3817, 0.8987], ["O", 0.1013, 0.0066, 0.7083], ["O", 0.2049, 0.8814, 0.9595], ["O", 0.8131, 0.6287, 0.6519], ["O", 0.7933, 0.05, 0.85], ["Al", 0.4145, 0.7914, 0.8167], ["O", 0.8917, 0.9526, 0.7506], ["O", 0.6194, 0.8833, 0.913], ["O", 0.0339, 0.3989, 0.7615], ["O", 0.1, 0.6379, 0.8613], ["O", 0.5563, 0.4956, 0.7496], ["O", 0.1035, 0.6672, 0.7476], ["O", 0.0084, 0.9724, 0.6536], ["Al", 0.0453, 0.2814, 0.935], ["Sr", 0.0068, 0.7197, 0.9262], ["Al", 0.3126, 0.3379, 0.6696], ["Al", 0.6152, 0.9736, 0.6754], ["Al", 0.1647, 0.3914, 0.7301], ["Al", 0.7106, 0.8138, 0.8947], ["O", 0.1062, 0.9209, 0.7718], ["O", 0.2945, 0.5613, 0.7463], ["Al", 0.1418, 0.5006, 0.6689], ["Al", 0.9675, 0.5109, 0.7672], ["O", 0.5687, 0.072, 0.8779], ["Sr", 0.6776, 0.1654, 0.9263], ["Sr", 0.8304, 0.8065, 0.6868], ["O", 0.6829, 0.3443, 0.6531], ["O", 0.2979, 0.8025, 0.7912], ["O", 0.0433, 0.3611, 0.8588], ["O", 0.314, 0.6442, 0.6493], ["Al", 0.2628, 0.0332, 0.9384], ["Al", 0.5258, 0.7723, 0.7227], ["O", 0.4466, 0.3881, 0.9115], ["Al", 0.5214, 0.8283, 0.9456], ["O", 0.4178, 0.6338, 0.8169], ["O", 0.0616, 0.3811, 0.6992], ["Sr", 0.3604, 0.4423, 0.783]]}, "definitions": "The barrier for holes is the channel's valence edge less the insulator's, and that for electrons is the insulator's conduction edge less the channel's. By our own rule, the glass's valence edge passes over one filled level for every 20 anions, which in oxides usually puts it 0.2 to 0.7 eV under the highest, and with nitrogen can put it further. Its conduction edge passes over up to as many empty levels that are spread over fewer than ten atoms.", "run_times": ["r²SCAN and HSE06 on the channel's crystal (4 atoms): 11 s on 16 vCPUs (Intel Xeon).", "melt, quench and vibrations of the glass with PET-MAD, 6 runs (120 atoms): 1,367 to 4,129 s each on 4 vCPUs (AMD EPYC, Intel Xeon).", "r²SCAN relaxation of the glass in the DFT code, 6 runs (120 atoms): 89 to 369 s each on 16 vCPUs (AMD EPYC, Intel Xeon).", "levels of the glass in the DFT code, once with HSE06 and twice with dielectric-dependent PBE0, 6 runs (120 atoms): 145 to 418 s each on 16 vCPUs (AMD EPYC, Intel Xeon).", "melt and quench of the insulator on the channel with PET-MAD, 10 runs (302 atoms): 867 to 3,947 s each on 16 vCPUs (AMD EPYC, Intel Xeon).", "r²SCAN relaxation of the stack in the DFT code, 10 runs (392 atoms): 369 to 1,184 s each on 16 vCPUs (Intel Xeon)."]}